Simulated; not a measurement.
{"formula": "ZnGaAlO4", "space_group": "Imma", "property": "lattice thermal conductivity", "of": {"temperature_K": 600}, "method": {"name": "the phonons' Boltzmann equation with three-phonon, four-phonon and isotope scattering, and wave-like tunnelling between branches, on forces from r²SCAN", "program": "The DFT code, phono3py 4.13 and FourPhonon 1.3, with our own scripts for the force constants", "known_error": "In our test of r²SCAN near 300 K on 44 crystals that are bonded in three dimensions, it lay typically 13% above single crystals' measured values and 50% above polycrystals', and one in ten was off by a factor of 2."}, "notes": ["Ga and Al are ordered here on sites with like surroundings, over which a real sample may mix them at random. The conductivity is the ordered model's. Scattering by disorder is left out, so the disordered alloy's may be several times lower, above all where it mixes unlike masses.", "The conductivity is a mean over directions, for the perfect lattice as it is at 0 K, whether or not that survives to this temperature.", "The force constants were fitted to the forces in 100 randomly displaced supercells, with Born charges found by perturbation theory with r²SCAN.", "The strongest bonds set the cubic forces' share, which says little of a loosely held atom.", "The carriers' medians are weighted by the heat that each mode carries, and that of the free path needn't be the product of the other two. These medians follow whichever modes still carry the heat, so more scattering can raise them.", "Branches are counted from the lowest at each wavevector.", "The phonons' mesh has 490 wavevectors, and a listed mode's share of the heat is that of all its equivalent wavevectors together. The modes nearest Γ also stand for the longer waves that the mesh misses, so their shares, and those of the lowest frequencies, depend on the mesh.", "Tunnelling between branches is in the conductivity, and is left out of the shares of the heat and of the medians.", "The grains' walls are taken to scatter every phonon. The values by axis within one grain have the bulk crystal's tunnelling.", "An element's sites are numbered in the order in which the structure lists them.", "Wavevectors q are in the reciprocal axes of the conventional cell.", "The remaining notes are on the crystal's structure and ground state.", "The gap in r²SCAN is typically 20 to 30% too narrow, by our tests."], "values": {"conductivity_W_per_m_K": 10, "conductivity_by_axis_W_per_m_K": {"a": 11, "b": 11, "c": 10}, "isotopically_pure_conductivity_W_per_m_K": 10, "conductivity_in_100_nm_grains_W_per_m_K": 6.6, "conductivity_by_axis_within_one_100_nm_grain_W_per_m_K": {"a": 7.2, "b": 6.5, "c": 5.9}, "frequency_below_which_heat_is_carried_in_100_nm_grains_cm-1": {"50%": 104, "90%": 312}, "percent_of_heat_by_the_lowest_three_branches_in_100_nm_grains": 74, "lattice_thermal_diffusivity_mm2_per_s": 2.7, "isochoric_heat_capacity_MJ_per_m3_K": 3.83, "heat_carriers": {"median_free_path_nm": 51, "median_speed_km_per_s": 4.1, "median_lifetime_ps": 11, "percent_of_heat_capacity_that_carries_half_the_heat": 0.52}, "frequency_below_which_heat_is_carried_cm-1": {"50%": 83, "90%": 259}, "percent_of_heat_by_frequency_cm-1": {"0 to 50": 20, "50 to 100": 43, "100 to 150": 21, "150 to 200": 2, "200 to 250": 3, "250 to 300": 4, "300 to 350": 1, "350 to 400": 1, "over 400": 5}, "percent_of_heat_by_branch": {"1": 25, "2": 35, "3": 24, "4": 1, "5": 0, "6": 0, "7 to 42": 15}, "modes_that_carry_the_most_heat": [{"branch": 3, "at": "q = (0, 1/7, 0)", "equivalent_wavevectors": 2, "frequency_cm-1": 66, "speed_km_per_s": 8.0, "lifetime_ps": 28, "percent_of_heat": 4.1}, {"branch": 2, "at": "q = (0, 0, 1/5)", "equivalent_wavevectors": 2, "frequency_cm-1": 40, "speed_km_per_s": 4.8, "lifetime_ps": 63, "percent_of_heat": 3.3}, {"branch": 2, "at": "q = (1/7, 0, 0)", "equivalent_wavevectors": 2, "frequency_cm-1": 41, "speed_km_per_s": 4.8, "lifetime_ps": 57, "percent_of_heat": 3.1}, {"branch": 2, "at": "q = (0, 1/7, 0)", "equivalent_wavevectors": 2, "frequency_cm-1": 40, "speed_km_per_s": 4.9, "lifetime_ps": 56, "percent_of_heat": 3.1}, {"branch": 2, "at": "q = (1/7, 1/7, 1/5)", "equivalent_wavevectors": 8, "frequency_cm-1": 69, "speed_km_per_s": 4.5, "lifetime_ps": 20, "percent_of_heat": 3.0}, {"branch": 1, "at": "q = (0, 0, 1/5)", "equivalent_wavevectors": 2, "frequency_cm-1": 40, "speed_km_per_s": 4.7, "lifetime_ps": 58, "percent_of_heat": 3.0}, {"branch": 3, "at": "q = (0, 1/7, 1/5)", "equivalent_wavevectors": 4, "frequency_cm-1": 94, "speed_km_per_s": 7.6, "lifetime_ps": 12, "percent_of_heat": 2.9}, {"branch": 3, "at": "q = (1/7, 0, 1/5)", "equivalent_wavevectors": 4, "frequency_cm-1": 93, "speed_km_per_s": 7.5, "lifetime_ps": 12, "percent_of_heat": 2.6}], "heat_capacity_weighted_anharmonic_linewidth_percent_of_frequency": 2.8, "cubic_forces_at_classical_thermal_displacements_percent_of_harmonic": 19, "four_phonon_percent_of_heat_carrying_phonons_scattering": 6, "tunnelling_percent_of_conductivity": 7}, "structure": {"cell": {"a": 5.76, "b": 5.835, "c": 8.22}, "sites": [["Zn", "4e", 0, 0.25, 0.6266], ["Ga", "4a", 0, 0, 0], ["Al", "4c", 0.25, 0.25, 0.25], ["O", "8h", 0, 0.0309, 0.2414], ["O", "8i", 0.2298, 0.25, 0.0176]], "relaxed_in": "r²SCAN", "starting_structure": "a calculated one from the Alexandria database"}, "ground_state": {"method": "r²SCAN", "program": "dft", "energy_above_hull_meV_per_atom": 8, "magnetic_order": "none"}, "notes_on_the_results": {"notes": ["The conductivity would be 6% higher without four-phonon scattering, and unchanged in the relaxation-time approximation.", "Our own correction for the longest sound waves, which phono3py's mesh samples poorly, gives 17% of the conductivity.", "Tunnelling isn't calculated again for the mean values without four-phonon scattering, with one isotope of each element and in grains, but is held at 0.71 W/(m K).", "By the fitted force constants, the lowest optical mode at Γ is 154 cm⁻¹, with 80% of its kinetic energy on Ga and 12% on Al; and the lowest mode of the waves that double the cell, at q = (1/2, 0, 1/2), is 102 cm⁻¹, moving the atoms mostly along b, with 52% of its kinetic energy on Ga, 23% on Zn and 20% on O (13% on O2).", "A separate calculation of its harmonic spectrum, by frozen waves, found no imaginary mode at its own wavevectors."]}, "run_times": {"this_property": ["Drawing of randomly displaced supercells: 3 s on 4 vCPUs (AMD EPYC).", "r²SCAN single point, 18 runs (42 atoms): from 14 s (9 k-points) to 21 s (12 k-points) on 4 vCPUs (AMD EPYC), summing to 5.5 min.", "r²SCAN single point, 86 runs: from 7 s (56 atoms, 9 k-points) to 18 s (70 atoms, 9 k-points) on 16 vCPUs (AMD EPYC), summing to 16 min.", "r²SCAN DFPT permittivity and Born charges with their ground state (14 atoms, 4×4×4 k-mesh, further k-points of its own for the field's response): 10 s on 16 vCPUs (AMD EPYC).", "phono3py and FourPhonon, phonon Boltzmann transport with three-phonon scattering and randomly sampled four-phonon processes, after a fit of force constants to given forces (14 atoms, 490 three-phonon q-points): 4.1 min on 16 vCPUs (AMD EPYC).", "Together these used 5.9 vCPU-hours."]}}